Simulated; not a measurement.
{"formula": "Rh2ZnB", "space_group": "R3m", "property": "optical response and colour of a metal", "method": {"name": "r²SCAN", "program": "dft", "known_error": "In our tests on 21 metals, its reflectance near 633 nm missed the measured one by 4 percentage points in the median, but by 19 to 28 in copper, TiN and AuAl₂, and in an earlier test by 38 in VN."}, "notes": ["The spectrum is that of independent particles, without local fields or spin–orbit coupling. The free electrons' damping isn't calculated, but taken as 0.1 eV. The transitions between bands are smeared by 0.1 eV, and their lifetimes, which would smooth peaks and dips, are left out.", "A reflectance is a flat surface's at normal incidence, and the colour is that of its mirror reflection in daylight. They and ε are means over polarisations. The film is free-standing and has that mean ε, and the sunlight is AM1.5G. The sphere is far smaller than the wavelength, and a value for a range is a mean over photon energy.", "The lowest plasmon is taken as the first energy at which ε₁ rises through zero with an ε₂ under 2, or under 5 if that zero is sharp. The strongest peak of energy loss can lie far higher. Over 8 eV ε₁ often grazes zero, so the plasmon can be many eV wide, and another zero could have counted. Its energy hasn't been tested against measurement."], "caution": "The crystal's structure or ground state is in some doubt; see the notes after the results.", "values": {"unscreened_plasma_energy_of_free_electrons_eV": 6.1, "least_unscreened_plasma_energy_over_polarisations_eV": 6.02, "polarisation_of_plasmon_and_onset": "none, as they are those of the mean ε", "lowest_plasmon_eV": 13.12, "interband_onset_eV": null, "reflectance_percent": {"450 nm": 45, "550 nm": 46, "633 nm": 46, "650 nm": 47}, "permittivity_at_633_nm": {"ε1": -0.97, "ε2": 12}, "interband_ε2": {"0.5 eV": 26, "0.75 eV": 17, "1 eV": 16, "1.25 eV": 16, "1.5 eV": 14, "2 eV": 11, "3 eV": 11, "5 eV": 11}, "plasmonic_quality_−ε1/ε2_at_633_nm": 0.08, "colour_CIELAB": {"L*": 73, "a*": 0, "b*": 1, "C*": 1}, "sunlight_absorbed_by_an_opaque_piece_percent": 42, "daylight_through_a_10_nm_film_percent": 35, "width_of_hyperbolic_range_eV": 0.0, "absorption_of_a_small_sphere_in_water_um2_per_um3": {"400 to 700 nm": 18, "700 to 1350 nm": 8.7}, "mean_interband_ε2_from_800_to_2500_nm": 16}, "structure": {"cell": {"a": 2.953, "c": 19.593}, "sites": [["Rh", "3a", 0, 0, 0], ["Rh", "3a", 0, 0, 0.2071], ["Zn", "3a", 0, 0, 0.4374], ["B", "3a", 0, 0, 0.6034]], "relaxed_in": "r²SCAN", "starting_structure": "a calculated one from the Alexandria database"}, "ground_state": {"method": "r²SCAN", "program": "dft", "energy_above_hull_meV_per_atom": 109, "magnetic_order": "none"}, "notes_on_the_results": {"notes": ["The free electrons' plasma energy is 6.10 eV (6.0 across c and 6.3 along c). The mean ε₁ first rises through zero at 2.04 eV, but with an ε₂ of 12 that is too damped to count as a plasmon. The lowest zero that is sharp, or has little loss, is the plasmon at 13.12 eV.", "Up to 8 eV, the mean ε₂ of the transitions between bands has local peaks of 11 at 5.1 eV and 9.4 at 6.7 eV. It is already over 1 at 0.3 eV, the lowest energy that is looked at, so no onset is given. A clear window, in which it stays under 1 just above the plasmon, is looked for only where the plasmon lies under 5 eV.", "At 633 nm, by axis, ε is 3.2 + 10i across c and −9.2 + 15i along c. Depending on the polarisation, it reflects 37% across c and 64% along c, a contrast of 27 points.", "Between 0.5 and 5 eV, a small sphere of it in water absorbs with its most prominent peak at 3.85 eV, where its cross-section for each volume is 44 μm² per μm³ and ε is −1.5 + 4.6i for the polarisation that absorbs most. The sphere's plasmon needs ε₁ near −3.5 and a small ε₂.", "From 1.71 eV to 4.05 eV, ε₁ is negative for one polarisation and positive for another, and that is the widest of several such stretches. But to count as hyperbolic it has to be larger in size than ε₂ in both, and no such range is 0.05 eV wide. Within that stretch it comes nearest at 3.51 eV, where ε is 3.8 + 8.7i across c and −2.7 + 6.0i along c.", "The remaining notes are on the crystal's structure and ground state.", "The crystal lies 109 meV per atom above another structure of this formula, one from OQMD in space group Cmcm."]}, "run_times": {"this_property": ["r²SCAN single point with independent-particle optics (4 atoms, 1,350 k-points, 53 bands, k·p interpolation between the k-points): 59 s on 4 vCPUs (Intel Xeon)."]}}